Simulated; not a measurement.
{"formula": "Ho(OH)3", "space_group": "P6_3/m", "property": "phonon spectrum", "method": {"name": "harmonic phonons by finite displacements in r²SCAN", "program": "Our DFT code for the forces and phonopy 4.13 for the interpolation, with our own scripts for the force constants and sums", "known_error": "In our tests of r²SCAN on insulators without moments, the highest optical frequency at Γ, without any longitudinal shift, was typically 1.3% from the measured one (91 crystals) and the entropy at 298 K 1.2% (62), with nine in ten within about 6 and 4%, but one soft polar mode was 30% too low."}, "notes": ["The force constants are from frozen waves at 6 distinct wavevectors, on a superlattice that is at least 12 Å across.", "The LO–TO splitting is from Born charges and ε∞ found by perturbation theory in our DFT code with r²SCAN.", "The optical frequencies at Γ are without the shift of the longitudinal modes.", "The sums over the modes are given whether or not the crystal survives to each temperature, and leave out anharmonicity and thermal expansion.", "The sums also lack the part of the 4f electrons that are held in the core.", "An instability between the calculated wavevectors could be missed, as could a weak one to a uniform strain.", "The Debye temperature is that of a Debye spectrum with the same mean frequency, and can lie far from the usual one, which rests on the sound waves.", "The dispersion's lines are in the reciprocal axes of the conventional cell, and run from Γ up to the wave that doubles the primitive cell. A point with * is interpolated, which is least sure for the lowest branches, and can make a real mode imaginary. At ζ = 0 the longitudinal modes have their shift for that direction.", "Our tests of these vibrations against measurement had no crystal with a partly filled 4f shell in the core.", "The remaining notes are on the crystal's structure and ground state.", "Ho is calculated as trivalent, with its 4f electrons held in the core, so their moment and levels are left out. Its PAW file is pslibrary's, regenerated with an added f projector that was set by agreement with VASP.", "The gap in r²SCAN is usually too narrow, but the 4f levels that are left out, above all Pr's and Tb's, can really lie inside a wide gap, and make the real one narrower still."], "caution": "The crystal's structure or ground state is in some doubt; see the notes after the results.", "structure": {"cell": {"a": 6.231, "c": 3.501}, "sites": [["Ho", "2c", "1/3", "2/3", 0.25], ["O", "6h", 0.396, 0.0842, 0.25], ["H", "6h", 0.2764, 0.1389, 0.25]], "relaxed_in": "r²SCAN", "starting_structure": "a measured one from the Crystallography Open Database"}, "values": {"has_imaginary_modes": false, "highest_frequency_cm-1": 3803, "optical_frequencies_at_gamma_cm-1": [116, 135, 135, 148, 210, 246, 246, 275, 275, 295, 295, 298, 298, 299, 328, 354, 366, 366, 408, 408, 426, 481, 481, 485, 644, 644, 710, 724, 724, 750, 754, 754, 791, 3786, 3797, 3797, 3797, 3797, 3798], "highest_longitudinal_frequency_at_gamma_cm-1": 3803, "frequencies_at_zone_boundary_cm-1": {"M": [50, 61, 93, 96, 110, 135, 142, 224, 235, 244, 248, 276, 293, 312, 329, 330, 332, 346, 375, 379, 384, 401, 414, 430, 451, 457, 461, 655, 676, 697, 710, 742, 765, 775, 784, 791, 3788, 3795, 3798, 3799, 3800, 3801], "L": [97, 97, 102, 102, 182, 182, 207, 207, 218, 218, 259, 259, 272, 272, 322, 322, 340, 340, 369, 369, 384, 384, 430, 430, 540, 540, 557, 557, 624, 624, 769, 769, 784, 784, 844, 844, 3791, 3791, 3795, 3795, 3795, 3795], "A": [102, 102, 102, 102, 184, 184, 230, 230, 230, 230, 268, 268, 293, 293, 293, 293, 340, 340, 372, 372, 372, 372, 420, 420, 568, 568, 568, 568, 619, 619, 787, 787, 787, 787, 809, 809, 3791, 3791, 3795, 3795, 3795, 3795]}, "dispersion_cm-1": {"(ζ, 0, 0)": {"ζ = 0": [0, 0, 0, 116, 135, 135, 148, 210, 246, 246, 275, 295, 295, 298, 298, 299, 328, 337, 354, 366, 408, 408, 421, 426, 481, 481, 485, 644, 644, 710, 724, 750, 754, 754, 791, 791, 3786, 3797, 3797, 3797, 3798, 3803], "ζ = 1/4*": [34, 36, 65, 109, 120, 136, 145, 211, 239, 245, 269, 288, 295, 307, 314, 316, 328, 341, 349, 373, 394, 407, 426, 434, 456, 471, 477, 650, 660, 702, 713, 749, 762, 769, 784, 792, 3787, 3795, 3797, 3798, 3799, 3803], "ζ = 1/2": [50, 61, 93, 96, 110, 135, 142, 224, 235, 244, 248, 276, 293, 312, 329, 330, 332, 346, 375, 379, 384, 401, 414, 430, 451, 457, 461, 655, 676, 697, 710, 742, 765, 775, 784, 791, 3788, 3795, 3798, 3799, 3800, 3801]}, "(ζ, ζ, 0)": {"ζ = 0": [0, 0, 0, 116, 135, 135, 148, 210, 246, 246, 275, 295, 295, 298, 298, 299, 328, 337, 354, 366, 408, 408, 421, 426, 481, 481, 485, 644, 644, 710, 724, 750, 754, 754, 791, 791, 3786, 3797, 3797, 3797, 3798, 3803], "ζ = 1/3*": [81, 81, 83, 88, 88, 140, 141, 238, 238, 249, 249, 261, 290, 310, 322, 322, 345, 345, 385, 385, 388, 390, 431, 431, 441, 449, 449, 669, 669, 699, 699, 758, 772, 772, 772, 788, 3788, 3796, 3798, 3798, 3800, 3800], "ζ = 1/2": [50, 61, 93, 96, 110, 135, 142, 224, 235, 244, 248, 276, 293, 312, 329, 330, 332, 346, 375, 379, 384, 401, 414, 430, 451, 457, 461, 655, 676, 697, 710, 742, 765, 775, 784, 791, 3788, 3795, 3798, 3799, 3800, 3801]}, "(0, 0, ζ)": {"ζ = 0": [0, 0, 0, 116, 135, 135, 210, 246, 246, 275, 275, 295, 295, 298, 298, 298, 328, 354, 366, 366, 408, 408, 426, 481, 481, 485, 610, 644, 644, 710, 724, 724, 750, 754, 754, 791, 3786, 3797, 3797, 3797, 3797, 3798], "ζ = 1/4": [52, 52, 123, 129, 129, 157, 211, 211, 232, 262, 262, 276, 276, 285, 320, 320, 342, 349, 371, 371, 388, 388, 400, 468, 524, 524, 609, 609, 609, 666, 750, 750, 774, 779, 779, 811, 3787, 3795, 3796, 3796, 3796, 3796], "ζ = 1/2": [102, 102, 102, 102, 184, 184, 230, 230, 230, 230, 268, 268, 293, 293, 293, 293, 340, 340, 372, 372, 372, 372, 420, 420, 568, 568, 568, 568, 619, 619, 787, 787, 787, 787, 809, 809, 3791, 3791, 3795, 3795, 3795, 3795]}}, "density_of_states": {"bin_width_cm-1": 200, "percent_of_modes": [16, 36, 14, 17, 3, 0, 0, 0, 0, 0, 0, 0, 0, 0, 0, 0, 0, 0, 14, 0]}, "mean_frequency_cm-1": 886, "mean_frequency_by_element_cm-1": {"Ho": 133, "O": 404, "H": 1619}, "debye_temperature_of_the_mean_frequency_K": 1700, "widest_gap_cm-1": 2935, "branch_groups": [{"branches": 36, "range_cm-1": [0, 851], "kinetic_energy_percent": {"O": 49, "H": 34, "Ho": 17}}, {"branches": 6, "range_cm-1": [3786, 3803], "kinetic_energy_percent": {"H": 94}}], "zero_point_energy_meV_per_atom": 164.8, "vibrational_free_energy_meV_per_atom": {"50 K": 165, "100 K": 164, "200 K": 157, "298 K": 144, "600 K": 76, "1000 K": -60}, "vibrational_entropy_J_per_K_mol_atoms": {"50 K": 1.0, "100 K": 3.5, "200 K": 9.5, "298 K": 15.0, "600 K": 27.4, "1000 K": 37.8}, "isochoric_heat_capacity_J_per_K_mol_atoms": {"50 K": 2.0, "100 K": 5.7, "200 K": 11.9, "298 K": 15.5, "600 K": 19.5, "1000 K": 21.1}, "isochoric_specific_heat_at_298_K_J_per_g_K": 0.501, "mean_on_site_force_constant_N_per_m": {"Ho": 244, "O": 380, "H": 286}, "rms_displacement_along_one_axis_at_298_K_Å": {"Ho": 0.075, "O": 0.094, "H": 0.184}, "rms_displacement_along_one_axis_at_0_K_Å": {"Ho": 0.032, "O": 0.06, "H": 0.151}, "rms_displacement_by_axis_at_298_K_Å": {"Ho": {"c": 0.064, "perpendicular to c": 0.08}, "O": {"c": 0.096, "perpendicular to c": 0.092}, "H": {"c": 0.234, "perpendicular to c": 0.154}}}, "measured": ["Measured: standard entropy 18.576 J/(K·mol of atoms) (298 K).", "Measured: standard entropy 130 J/(mol K) (298.15 K, low-temperature calorimetry).", "Measured: standard entropy 130.03 J/(mol K) (298 K)."], "ground_state": {"method": "r²SCAN", "program": "our DFT code", "energy_above_hull_meV_per_atom": 0, "magnetic_order_without_4f_moments": "none"}, "notes_on_the_results": {"notes": ["The zone's boundary is listed only where a wave doubles the cell. The softest mode there has 78% of its kinetic energy on Ho and 21% on O, and moves the atoms mostly perpendicular to c. O moves furthest.", "The remaining notes are on the crystal's structure and ground state.", "Learned potentials relaxed some other structures of this formula and put them higher, and DFT didn't calculate them, so one may still be lower."]}, "run_times": {"this_property": ["Our DFT code, r²SCAN single point, 11 runs (14 atoms, 128 k-points): 8 to 14 s each on 4 vCPUs (AMD EPYC), summing to 2.4 min.", "Our DFT code, r²SCAN single point, 44 runs: from 7 s (28 atoms, 64 k-points) to 21 s (56 atoms, 32 k-points) on 16 vCPUs (AMD EPYC), summing to 8.8 min.", "Our DFT code, r²SCAN DFPT permittivity and Born charges with their ground state (14 atoms, 112 k-points): 23 s on 16 vCPUs (AMD EPYC).", "phonopy, phonon spectrum and thermal properties from given force constants (14 atoms): 5 s on 4 vCPUs (AMD EPYC).", "phonopy, phonon density of states from given force constants (14 atoms): 3 s on 4 vCPUs (AMD EPYC).", "phonopy, phonon dispersion from given force constants (14 atoms): 2 s on 4 vCPUs (AMD EPYC).", "Together these used 2.6 vCPU-hours."]}}